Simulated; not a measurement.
{"formula": "La2Au4InGa3", "space_group": "P-4m2", "property": "Mössbauer parameters", "of": {"nucleus": "197Au"}, "method": {"name": "r²SCAN", "program": "dft", "known_error": "Those of linear gold(I) were 11 to 38% too small, and those of square-planar gold(III) up to 1.9 mm/s off, most of all where the measured one is near zero."}, "notes": ["Spin–orbit coupling is left out, which can move the gradients at and beside Au and In. In our tests it moved some heavy elements' by next to nothing, and Bi's in Bi₂Se₃ by over half.", "The line was fitted to shifts from −1.47 to +2.45 mm/s, so one outside that range may be further off."], "caution": "Some of these results are doubtful; see the notes after them.", "values": {"sites": {"Au1": {"isomer_shift_mm_per_s": null, "quadrupole_splitting_mm_per_s": -0.67, "Vzz_1e21_V_per_m2": -6.28, "asymmetry": 0, "Vzz_axis": "along c"}, "Au2": {"isomer_shift_mm_per_s": null, "quadrupole_splitting_mm_per_s": -0.65, "Vzz_1e21_V_per_m2": -6.12, "asymmetry": 0, "Vzz_axis": "along c"}, "Au3": {"isomer_shift_mm_per_s": null, "quadrupole_splitting_mm_per_s": 0.15, "Vzz_1e21_V_per_m2": 1.4, "asymmetry": 0.1, "Vzz_axis": "at right angles to c"}}}, "structure": {"cell": {"a": 4.475, "c": 10.811}, "sites": [["La", "2g", 0, 0.5, 0.2401], ["Au", "1a", 0, 0, 0], ["Au", "1b", 0.5, 0.5, 0], ["Au", "2g", 0, 0.5, 0.6427], ["In", "1c", 0.5, 0.5, 0.5], ["Ga", "1d", 0, 0, 0.5], ["Ga", "2g", 0, 0.5, 0.8749]], "relaxed_in": "r²SCAN", "starting_structure": "a calculated one from the Alexandria database"}, "ground_state": {"method": "r²SCAN", "program": "dft", "energy_above_hull_meV_per_atom": 6, "magnetic_order": "none"}, "notes_on_the_results": {"notes": ["The parameters are for atoms at rest. Velocities are for the γ ray of 77.3 keV. The splitting has the sign of eQVzz, for the ground level's tabulated quadrupole moment Q of +547 mb (Stone, IAEA, INDC(NDS)-0833, 2021). A site's number counts its element's sites in the structure's order.", "At Au1 the isomer shift comes out as +3.36 mm/s.", "At Au1, a coarser mesh of k-points changes the quadrupole splitting by 0.05 mm/s.", "At Au2 the isomer shift comes out as +3.37 mm/s.", "At Au2, a coarser mesh of k-points changes the quadrupole splitting by 0.05 mm/s.", "At Au3 the isomer shift comes out as +4.30 mm/s.", "At Au3, a coarser mesh of k-points changes the quadrupole splitting by 0.02 mm/s.", "By Löwdin's projections in the DFT code, Au1's d orbitals hold 9.58 electrons, and dxy + dx²−y² − (dxz + dyz)/2 − dz² is +0.02, with z along the axis of Vzz; Au2's d orbitals hold 9.58 electrons, and dxy + dx²−y² − (dxz + dyz)/2 − dz² is +0.02, with z along the axis of Vzz; Au3's d orbitals hold 9.55 electrons, and dxy + dx²−y² − (dxz + dyz)/2 − dz² is 0.00, with z along the axis of Vzz. These counts move charge from anions to cations, so they compare only between sites with like neighbours, and to about 0.03 electron. A positive imbalance makes Vzz more positive, but uneven p orbitals, which aren't counted, often outweigh it.", "The isomer shift is against a source in Pt, from the density at the nucleus by a straight line that is fitted to the measured shifts of 12 sites. It misses those by nearly a fifth of their range, so the shift isn't given as a value."]}, "run_times": {"this_property": ["r²SCAN single point with electric field gradients (10 atoms, 1,960 k-points): 2.0 min on 4 vCPUs (Intel Xeon).", "r²SCAN single point with electric field gradients on a coarser k-mesh as a check (10 atoms, 800 k-points): 72 s on 4 vCPUs (Intel Xeon).", "r²SCAN single point (10 atoms, 384 k-points): 53 s on 4 vCPUs (AMD EPYC).", "Together these used 16 vCPU-minutes."]}}